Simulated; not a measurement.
{"formula": "CuAgSn4", "space_group": "C2/c", "property": "Bader charges", "method": {"name": "r²SCAN, with Bader's analysis of the density", "program": "our DFT code", "known_error": "In our tests on over 100 crystals, our DFT code's and VASP's mean charges of an element differed by 0.01 e in the median, and by about 0.3 e at most, in perchlorates, where our DFT code's match a calculation with all the electrons."}, "notes": ["A Bader charge is not an oxidation state: in a salt it's usually smaller, and in an alloy it also counts how the atoms share the space.", "Our own script averages the atoms' charges, and gives any maximum of the density on a bond between two like atoms of a non-metal or metalloid to those atoms.", "Electrons between the atoms, as in an electride, count as an atom's unless the density has a maximum there.", "The values leave out spin–orbit coupling.", "The remaining notes are on the crystal's structure and ground state.", "r²SCAN puts grey tin, the reference for Sn, about 0.1 eV per atom too far below white tin, the metal (against the real difference in Mehl et al., arXiv:2010.07168). So a metal's formation energy can be about 0.1 eV too high for each Sn atom, as our fit to measured intermetallics also finds, with a wide scatter. That changes its energy above the hull only where elemental Sn is a competing phase."], "caution": "The crystal's structure or ground state is in some doubt; see the notes after the results.", "structure": {"cell": {"a": 8.655, "b": 15.46, "c": 5.221, "beta": 125.11}, "sites": [["Cu", "4e", 0, 0.0084, 0.25], ["Ag", "4e", 0, 0.3006, 0.25], ["Sn", "8f", 0.1384, 0.152, 0.643], ["Sn", "8f", 0.1806, 0.4341, 0.7062]], "relaxed_in": "r²SCAN", "starting_structure": "a calculated one from the Alexandria database"}, "values": {"mean_charges_e": {"Cu": -0.31, "Ag": -0.28, "Sn": 0.15}, "mean_basin_volumes_Å3": {"Cu": 14.5, "Ag": 23.3, "Sn": 26.3}}, "ground_state": {"method": "r²SCAN", "program": "our DFT code", "energy_above_hull_meV_per_atom": 165, "magnetic_order": "none"}, "notes_on_the_results": {"notes": ["The remaining notes are on the crystal's structure and ground state.", "The crystal's relaxation moved far from the starting structure."]}, "run_times": {"this_property": ["Our DFT code, r²SCAN single point with Bader charges (12 atoms, 320 k-points): 35 s on 16 vCPUs (Intel Xeon)."]}}